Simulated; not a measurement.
{"formula": "Cu2FeInSe4", "space_group": "I-42m", "property": "phonon spectrum", "method": {"name": "harmonic phonons by finite displacements in r²SCAN", "program": "The DFT code for the forces and phonopy 4.13 for the dynamical matrices, with our own scripts for the force constants, their interpolation and the sums", "known_error": "In our tests of r²SCAN on magnetic insulators, mostly with a U, the highest optical frequency at Γ, without any longitudinal shift, was typically 1% from the measured one and at worst 35% (17 crystals), and the entropy, which lacks the spins' part, up to 22% too low (4). Those tests had phonopy's usual interpolation, and not this one, which hasn't been tested against measurement. It's least sure for the softest sound waves, which it can make too stiff or too soft, and so for the displacements, above all in layers, chains or molecules."}, "notes": ["The force constants are from frozen waves at 6 distinct wavevectors, on a superlattice that is at least 11 Å across.", "Its magnetic state has less symmetry than its space group, as has any distortion that comes with it, which can split modes, and where it makes two kinds of one named point, the softer is listed.", "The sums over the modes are given whether or not the crystal survives to each temperature, and leave out anharmonicity, thermal expansion and the spins' part.", "An instability between the calculated wavevectors could be missed, as could a weak one to a uniform strain.", "The Debye temperature is that of a Debye spectrum with the same mean frequency, and can lie far from the usual one, which rests on the sound waves.", "Wavevectors q are in the reciprocal axes of the conventional cell.", "The remaining notes are on the crystal's structure and ground state.", "A non-collinear magnetic order, of which none was calculated, may be lower.", "r²SCAN can choose the wrong magnetic order, or give one to a crystal that really has none."], "caution": "Some of these results are doubtful; see the notes after them.", "structure": {"cell": {"a": 5.689, "c": 11.306}, "sites": [["Cu", "4d", 0, 0.5, 0.25], ["Fe", "2a", 0, 0, 0], ["In", "2b", 0, 0, 0.5], ["Se", "8i", 0.2344, 0.2344, 0.133]], "relaxed_in": "r²SCAN", "starting_structure": "a calculated one from the Materials Project"}, "values": {"has_imaginary_modes": false, "highest_frequency_cm-1": 264, "optical_frequencies_at_gamma_cm-1": [60, 61, 69, 78, 83, 84, 149, 157, 157, 169, 179, 187, 187, 189, 196, 202, 202, 205, 239, 241, 257], "frequencies_at_zone_boundary_cm-1": {"q = (1/2, 1/2, 0)": [44, 45, 48, 50, 51, 61, 74, 79, 128, 132, 137, 147, 179, 184, 186, 188, 189, 196, 199, 201, 211, 240, 243, 261], "q = (1/2, 0, 1/2)": [47, 54, 60, 61, 67, 70, 82, 83, 111, 119, 145, 145, 172, 182, 184, 186, 194, 195, 200, 205, 210, 247, 248, 254], "q = (0, 0, 1)": [48, 48, 52, 52, 57, 66, 75, 76, 105, 109, 162, 163, 180, 181, 186, 186, 187, 194, 200, 200, 203, 240, 242, 264]}, "dispersion_cm-1": {"(ζ, 0, 0)": {"ζ = 0": [0, 0, 0, 60, 61, 69, 78, 83, 84, 149, 157, 157, 169, 179, 187, 187, 189, 196, 202, 202, 205, 239, 241, 257], "ζ = 1/4*": [31, 34, 55, 63, 64, 70, 70, 82, 88, 147, 149, 149, 176, 177, 187, 187, 190, 196, 201, 204, 207, 243, 244, 255], "ζ = 1/2*": [48, 56, 56, 57, 72, 74, 80, 82, 106, 128, 134, 152, 172, 183, 183, 187, 192, 196, 199, 204, 211, 247, 248, 254], "ζ = 3/4*": [49, 53, 58, 58, 59, 69, 75, 78, 112, 116, 145, 159, 175, 184, 186, 188, 190, 191, 200, 203, 207, 244, 245, 260], "ζ = 1": [48, 48, 52, 52, 57, 66, 75, 76, 105, 109, 162, 163, 180, 181, 186, 186, 187, 194, 200, 200, 203, 240, 242, 264]}, "(ζ, ζ, 0)": {"ζ = 0": [0, 0, 0, 60, 61, 69, 78, 83, 84, 149, 157, 157, 169, 179, 187, 187, 189, 196, 202, 202, 205, 239, 241, 257], "ζ = 1/8*": [18, 23, 43, 60, 66, 68, 73, 82, 87, 149, 151, 153, 174, 178, 187, 188, 189, 195, 203, 203, 206, 241, 243, 256], "ζ = 1/4*": [33, 44, 56, 61, 66, 74, 75, 78, 88, 142, 146, 149, 176, 179, 188, 189, 191, 193, 203, 203, 208, 242, 245, 255], "ζ = 3/8*": [42, 51, 52, 57, 58, 63, 66, 83, 111, 138, 141, 148, 177, 182, 188, 189, 190, 194, 201, 202, 210, 242, 244, 259], "ζ = 1/2": [44, 45, 48, 50, 51, 61, 74, 79, 128, 132, 137, 147, 179, 184, 186, 188, 189, 196, 199, 201, 211, 240, 243, 261]}, "(0, 0, ζ)": {"ζ = 0": [0, 0, 0, 60, 61, 69, 78, 83, 84, 149, 157, 157, 169, 179, 187, 187, 189, 196, 202, 202, 205, 239, 241, 257], "ζ = 1/4*": [16, 16, 29, 60, 60, 67, 77, 82, 83, 147, 158, 158, 171, 179, 187, 187, 188, 195, 202, 202, 206, 239, 241, 258], "ζ = 1/2*": [30, 30, 55, 59, 59, 63, 75, 79, 80, 139, 160, 160, 174, 180, 187, 187, 189, 193, 201, 201, 206, 240, 242, 260], "ζ = 3/4*": [42, 42, 56, 56, 59, 66, 76, 77, 86, 126, 161, 162, 178, 180, 186, 187, 189, 192, 200, 200, 205, 240, 242, 263], "ζ = 1": [48, 48, 52, 52, 57, 66, 75, 76, 105, 109, 162, 163, 180, 181, 186, 186, 187, 194, 200, 200, 203, 240, 242, 264]}}, "density_of_states": {"bin_width_cm-1": 20, "percent_of_modes": [0, 2, 14, 15, 4, 2, 5, 7, 5, 21, 11, 0, 12, 1]}, "mean_frequency_cm-1": 145, "mean_frequency_by_element_cm-1": {"Cu": 122, "Fe": 188, "In": 118, "Se": 154}, "debye_temperature_of_the_mean_frequency_K": 279, "widest_gap_cm-1": 25, "branch_groups": [{"branches": 12, "range_cm-1": [0, 163], "kinetic_energy_percent": {"Se": 39, "Cu": 35, "In": 16}}, {"branches": 9, "range_cm-1": [169, 214], "kinetic_energy_percent": {"Se": 68, "Cu": 20, "In": 12}}, {"branches": 3, "range_cm-1": [239, 264], "kinetic_energy_percent": {"Fe": 61, "Se": 39}}], "zero_point_energy_meV_per_atom": 27.1, "vibrational_free_energy_meV_per_atom": {"50 K": 26, "100 K": 21, "200 K": -2, "298 K": -37, "600 K": -185, "1000 K": -442}, "vibrational_entropy_J_per_K_mol_atoms": {"50 K": 5.7, "100 K": 14.8, "200 K": 28.8, "298 K": 38.0, "600 K": 55.0, "1000 K": 67.7}, "isochoric_heat_capacity_J_per_K_mol_atoms": {"50 K": 9.2, "100 K": 17.2, "200 K": 22.4, "298 K": 23.7, "600 K": 24.6, "1000 K": 24.8}, "isochoric_specific_heat_at_298_K_J_per_g_K": 0.31, "mean_on_site_force_constant_N_per_m": {"Cu": 66, "Fe": 137, "In": 126, "Se": 130}, "rms_displacement_along_one_axis_at_298_K_Å": {"Cu": 0.133, "Fe": 0.106, "In": 0.114, "Se": 0.106}, "rms_displacement_along_one_axis_at_0_K_Å": {"Cu": 0.053, "Fe": 0.047, "In": 0.042, "Se": 0.044}, "rms_displacement_by_axis_at_298_K_Å": {"Cu": {"c": 0.138, "perpendicular to c": 0.13}, "Fe": {"c": 0.106, "perpendicular to c": 0.106}, "In": {"c": 0.115, "perpendicular to c": 0.113}, "Se": {"c": 0.104, "perpendicular to c": 0.107}}}, "ground_state": {"method": "r²SCAN", "program": "dft", "energy_above_hull_meV_per_atom": 32, "magnetic_order": "antiferromagnetic"}, "notes_on_the_results": {"notes": ["For the interpolation, each force constant is shared among its pair's periodic images, with weights that fall as the seventh power of their distance, and the shares are then adjusted to meet Born and Huang's conditions of rotational invariance and zero stress. That leaves the modes at the superlattice's own wavevectors as they were calculated.", "No Born charges could be had, so the LO–TO splitting is left out near Γ, and the top of each band of modes may be too low. So may the highest frequency, and any gap between the bands may be too wide or not be real.", "The zone's boundary is listed only where a wave doubles the cell. The softest mode there has 39% of its kinetic energy on Se, 39% on In and 22% on Cu. In moves furthest.", "The forces are those of its calculated antiferromagnetic order at 0 K.", "The dispersion's lines are in the reciprocal axes of the conventional cell, and run from Γ up to the wave that doubles the primitive cell. A point with * is interpolated, which is least sure for the lowest branches, and can make a real mode imaginary, or an imaginary one real. The moments make some equivalent directions unlike. Each line is only one of those, and its indices don't say which. Without the LO–TO splitting, its longitudinal modes may be too low at ζ = 0, and any interpolated point is less sure.", "The remaining notes are on the crystal's structure and ground state.", "Calculated moments can open a gap as narrow as this crystal's in one that is really a metal, as r²SCAN's do in TaSe₂, though a real gap may also be wider."]}, "run_times": {"this_property": ["r²SCAN single point, 114 runs (spin-polarised): from 52 s (16 atoms, 144 k-points) to 3.8 min (32 atoms, 72 k-points) on 16 vCPUs (Intel Xeon), summing to 3.9 h.", "PBEsol+U single point, 4 runs (16 atoms, spin-polarised): from 25 s to 43 s (both of those: 30 k-points) on 4 vCPUs (Intel Xeon), summing to 2.0 min.", "PBEsol+U single point (16 atoms, 288 k-points, spin-polarised): 83 s on 16 vCPUs (Intel Xeon).", "PBEsol+U search for the lowest filling of the orbitals, 2 runs (16 atoms, 15 k-points, spin-polarised, light settings): 38 s to 2.3 min each on 4 vCPUs (Intel Xeon).", "PBEsol+U relaxation (16 atoms, 120 k-points, spin-polarised, 7 steps): 1.7 min on 16 vCPUs (Intel Xeon).", "PBEsol+U single point with band energies (16 atoms, 288 k-points, bands at 183 k-points, spin-polarised): 2.6 min on 16 vCPUs (Intel Xeon).", "phonopy, phonon spectrum and thermal properties from given force constants (8 atoms): 2 s on 4 vCPUs (AMD EPYC).", "phonopy, phonon spectrum and thermal properties from given force constants (8 atoms): 2 s on 1 vCPU (Intel Xeon).", "phonopy, phonon density of states from given force constants (8 atoms): 1 s on 1 vCPU (Intel Xeon).", "phonopy, phonon dispersion from given force constants (8 atoms): 1 s on 1 vCPU (Intel Xeon).", "Together these used 64 vCPU-hours."]}}